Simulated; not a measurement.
{"formula": "FeCo2RhN", "space_group": "P4/mmm", "property": "magnetic ground state among collinear orders", "method": {"name": "r²SCAN", "program": "dft", "known_error": "On metals of V to Ni other than oxides and halides in our tests, it told rightly whether a magnet has a net moment or is an antiferromagnet in 82 of 96, made strong magnets' net moments 14% too large on average, and gave moments to 13 of 22 that have no magnetic order. Its competing phases and elements may have used any of our builds. Put on one zero, their energies agreed within 0.13 meV per atom in nine of ten, but about one magnetic run in fifty ended in another state."}, "notes": ["The moments are spins alone, and a site's is that within a sphere whose radius is about 0.4 of its atom's shortest bond.", "Moments that are too large can reverse the polarisation's sign, as they do in iron.", "In our tests r²SCAN made most magnetic metals' net moments too large, a few by over half. A weak moment can be several times too large, and even a large one may not be real."], "caution": "Some of these results are doubtful; see the notes after them.", "structure": {"cell": {"a": 3.743, "c": 3.878}, "sites": [["Fe", "1a", 0, 0, 0], ["Co", "2e", 0, 0.5, 0.5], ["Rh", "1c", 0.5, 0.5, 0], ["N", "1b", 0, 0, 0.5]], "relaxed_in": "r²SCAN", "starting_structure": "a calculated one from the Alexandria database"}, "values": {"magnetic_order": "ferromagnetic", "kind_of_order_is_decided_in_this_method": true, "net_moment_μB_per_formula_unit": 7.52, "magnetisation_T": 1.61, "site_moments_μB": {"Fe": 2.84, "Co": 1.7, "Rh": 1.06, "N": 0.11}, "spin_polarisation_at_fermi_level_percent": -72, "list_of_orders": [{"order": "parallel spins", "energy_meV_per_magnetic_atom": 0}, {"order": "spins opposed in none of the Fe–Rh pairs at 2.65 Å, none of the Co–Co pairs at 2.65 Å, half of the Co–Fe pairs at 2.69 Å, none of the bridged Co–Co pairs at 3.74 Å and all of the Fe–Fe pairs at 3.88 Å (0.5 μB on Rh)", "energy_meV_per_magnetic_atom": 122}, {"order": "spins opposed in half of the Fe–Rh pairs at 2.65 Å, half of the Co–Co pairs at 2.65 Å, 1/4 of the Co–Fe pairs at 2.69 Å, half of the bridged Co–Co pairs at 3.74 Å and none of the Fe–Fe pairs at 3.88 Å (0.3 μB on Rh)", "energy_meV_per_magnetic_atom": 156}, {"order": "Co opposed to Fe (spins opposed in none of the Co–Co pairs at 2.65 Å, all of the Co–Fe pairs at 2.69 Å, none of the bridged Co–Co pairs at 3.74 Å and none of the Fe–Fe pairs at 3.88 Å) (0.1 μB on Rh)", "energy_meV_per_magnetic_atom": 198}, {"order": "spins opposed in half of the Co–Co pairs at 2.65 Å, half of the Co–Fe pairs at 2.69 Å, all of the bridged Co–Co pairs at 3.74 Å and all of the Fe–Fe pairs at 3.88 Å (0.1 μB on Rh)", "energy_meV_per_magnetic_atom": 245}]}, "ground_state": {"method": "r²SCAN", "program": "dft", "energy_above_hull_meV_per_atom": 56}, "notes_on_the_results": {"notes": ["By their coarse meshes of k-points, the list's energies can be several meV off.", "The polarisation is averaged over about 0.1 eV, and is negative since it favours the minority spin.", "The pairs that N bridges at over 140° are Co–N–Co at 3.74 Å (180°); and Fe–N–Fe at 3.88 Å (180°).", "This is the lowest state found from 13 collinear starts. The list's distances and energies, per Fe or Co atom, are from rougher runs with fewer k-points, on the structure relaxed from parallel spins. With the two compared states relaxed and with the full k-points, the best other state lies 88 meV per Fe or Co atom higher. The list leaves out further states, from +196 up.", "The best other state, which lay at +122 meV per Fe or Co atom in the rougher runs, has relaxed into a structure that differs from the ground state's by a strain of up to 1.5% and shifts of up to 0.11 Å. A start with parallel spins that is relaxed from there reaches no clearly lower form.", "The ground state leaves out spin–orbit coupling, which is strong on Rh, and can change or remove the moments, and with them the order and any gap."]}}